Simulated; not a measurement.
{"formula": "Cr2TiO5", "space_group": "Cmcm", "property": "magnetocrystalline anisotropy and orbital moments", "method": {"name": "r²SCAN with spin–orbit coupling, in the projected form, by second variation, without the spins' canting", "program": "dft", "known_error": "On insulators with first-row d³ or high-spin d⁵ ions in our tests, it missed the measured anisotropy by up to 0.35 meV per magnetic atom. On eight of those in the DFT code, second variation missed by up to 0.13 meV, which was half of that crystal's measured value, and gave the wrong sign for one with a tiny anisotropy. r²SCAN has no unique form for spins that can tilt. On 60 random magnets with small cells, in the DFT code but with older PAW data and coarser k-meshes, the spin–orbit part in its multicollinear form, which we trust less, differed from the projected form's by a median of 21%, and had the other sign for 6."}, "notes": ["The anisotropy is for 0 K, and includes the dipolar energy. We haven't tested the orbital moments against measurements.", "An element's sites are numbered as they come in the structure.", "The remaining notes are on the crystal's structure and ground state.", "In our tests on oxides, the gap in r²SCAN with a U missed measured ones by 0.5 eV on average, and was about as often too wide as too narrow.", "r²SCAN+U can choose the wrong magnetic order, or give one to a crystal that really has none."], "caution": "Some of these results are doubtful; see the notes after them.", "structure": {"cell": {"a": 3.831, "b": 9.549, "c": 9.668}, "sites": [["Cr", "8f", 0, 0.1431, 0.0583], ["Ti", "4c", 0, 0.8094, 0.25], ["O", "4c", 0, 0.2436, 0.25], ["O", "8f", 0, 0.0501, 0.6199], ["O", "8f", 0, 0.314, 0.5685]], "relaxed_in": "r²SCAN+U (U = 1 eV on Cr and 1.4 eV on Ti)", "starting_structure": "a calculated one from the Open Quantum Materials Database"}, "values": {"anisotropy_constant_MJ_per_m3": 0.046, "anisotropy_energy_meV_per_magnetic_atom": 0.013, "easy_axis": "b", "hard_axis": "c", "direction_is_clear_of_the_known_error": false, "spin_magnetisation_T": 0.79, "orbital_moments_μB": {"spins along b": {"Cr": -0.024, "Ti": -0.002}, "spins along a": {"Cr": -0.024, "Ti": -0.002}}}, "ground_state": {"method": "r²SCAN+U", "program": "dft", "energy_above_hull_meV_per_atom": 43, "magnetic_order": "ferromagnetic"}, "notes_on_the_results": {"notes": ["Spin–orbit coupling is added to the collinear state by second variation. In r²SCAN the spin moments within atomic spheres are Cr 2.38, Ti 0.10, O3 0.03 μB. This calculation leaves out the U, so its moments and gap differ from the ground state's. Without spin–orbit coupling, and on a rough k-mesh, the gap is about 1.6 eV.", "The easiest direction comes out as b. Spins along a cost 0.0128 meV per magnetic atom more, and along c, the hardest, 0.0429. The barrier between the first two is K = 0.046 MJ/m³. K is less than semilocal functionals usually miss by in an insulator, so which direction is easier isn't settled.", "In meV per magnetic atom, the energy along a less that along b is made of +0.0089 from spin–orbit coupling in second variation and +0.0039 from the dipolar fields between the atoms (without a sample's shape). Half the change in each element's spin–orbit energy is Cr +0.0058, Ti +0.0023, O +0.0007. That splits what two elements cause together equally between them, and would add up to the first part if second order were exact.", "Orbital moments are means over a site's atoms, projected on orthogonalised (Löwdin) atomic orbitals, in second variation, and positive where parallel to the atom's spin.", "The anisotropy field 2|K|/M would be 0.147 T and the hardness 0.31, but no field, magnetic hardness or energy product is given as a value, since K's sign isn't settled.", "The dipolar part is summed over the spin density of the run without spin–orbit coupling. It leaves out each atom's field on itself, taking an atom to be all the points that lie nearest to it. With touching spheres as the atoms, it would be +0.0037 meV per magnetic atom, in place of +0.0039.", "In its projected form, r²SCAN sees the spin density only along the direction that is being tested, so a tilt of the spins away from that direction has no exchange field. Symmetry lets the spins cant when they lie along some of these directions. The projected form leaves out the energy of that canting, which can exceed the whole anisotropy, and reverse its sign. Second variation in the multicollinear form, which includes canting but can also give an ion a false anisotropy, above all one of spin ½, would make the whole energy along a less that along b +0.0117 meV per magnetic atom, in place of +0.0128.", "The finest k-mesh has 648 points, with a smearing of 0.05 eV. The directions are compared by their free energies at that smearing. The PAW data and the cutoff, of 594 eV, are the defaults of the DFT code.", "The remaining notes are on the crystal's structure and ground state.", "The gap depends on the magnetic order: on the k-points of the final runs in r²SCAN+U, an order with opposed spins at +3.7 meV per Cr has a gap about 0.3 eV wider than the given order's."]}, "run_times": {"this_property": ["r²SCAN single point (16 atoms, 81 k-points, spin-polarised): 26 s on 4 vCPUs (Intel Xeon).", "NumPy and SciPy, dipolar sum over the spin density: 11 s on 4 vCPUs (Intel Xeon).", "r²SCAN single point with force-theorem magnetic anisotropy, continued from the converged state, 2 runs (16 atoms, 81 k-points, 648-point k-mesh for the non-self-consistent bands, spin-polarised): 2.8 to 3.0 min each on 4 vCPUs (Intel Xeon).", "Together these used 26 vCPU-minutes."]}}